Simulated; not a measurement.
{"formula": "TaNb6V", "space_group": "Cmmm", "property": "magnetic ground state among collinear orders", "method": {"name": "r²SCAN", "program": "dft", "known_error": "On metals of V to Ni other than oxides and halides in our tests, it told rightly whether a magnet has a net moment or is an antiferromagnet in 82 of 96, made strong magnets' net moments 14% too large on average, and gave moments to 13 of 22 that have no magnetic order. Its competing phases and elements may have used any of our builds. Put on one zero, their energies agreed within 0.13 meV per atom in nine of ten, but about one magnetic run in fifty ended in another state."}, "notes": ["The moments are spins alone, and a site's is that within a sphere whose radius is about 0.4 of its atom's shortest bond.", "A label such as Nb1 counts that element's sites, in the structure's order.", "The values with spin–orbit coupling rest on a further run, with no atom moved and the spins started along c. All the others leave it out.", "Plain r²SCAN's moments in the antiferromagnetic metals that we tested were about right where the measured ones are large, but 1 to 2 μB too high where those are about 2 μB or less. Plain r²SCAN also gives moments, small or large, to many metals that have no magnetic order."], "caution": "Some of these results are doubtful; see the notes after them.", "values": {"magnetic_order": "antiferromagnetic", "kind_of_order_is_decided_in_this_method": true, "net_moment_μB_per_formula_unit": 0.0, "site_moments_μB": {"Ta": [0.12, -0.12, 0.0], "Nb1": [0.05, -0.05, 0.0], "Nb2": [0.12, -0.12, 0.02, -0.02], "Nb3": [0.08, -0.08, 0.05, -0.05], "V": [1.63, -1.63]}, "with_spin_orbit": {"sizes_of_spin_moments_μB": {"V": 1.66}}, "without_it_on_the_same_k_points": {"sizes_of_spin_moments_μB": {"V": 1.66}}, "list_of_orders": [{"order": "the ground state's order (spins opposed in none of the V–V pairs at 4.64 Å, 1/4 at 5.68 Å and half at 6.55 Å)", "energy_meV_per_magnetic_atom": -3.7}, {"order": "spins opposed in none of the V–V pairs at 4.64 Å, half at 5.68 Å and all at 6.55 Å", "energy_meV_per_magnetic_atom": -1.1}, {"order": "parallel spins", "energy_meV_per_magnetic_atom": 0}, {"order": "spins opposed in all of the V–V pairs at 4.64 Å, half at 5.68 Å and all at 6.55 Å", "energy_meV_per_magnetic_atom": 5.4}]}, "structure": {"cell": {"a": 6.552, "b": 9.314, "c": 4.622}, "sites": [["Ta", "2a", 0, 0, 0], ["Nb", "4e", 0.25, 0.25, 0], ["Nb", "4h", 0.2545, 0, 0.5], ["Nb", "4j", 0, 0.2501, 0.5], ["V", "2b", 0.5, 0, 0]], "relaxed_in": "r²SCAN", "starting_structure": "a calculated one from the Alexandria database"}, "ground_state": {"method": "r²SCAN", "program": "dft", "energy_above_hull_meV_per_atom": 48}, "notes_on_the_results": {"notes": ["By their coarse meshes of k-points, the list's energies can be several meV off.", "Spins are parallel out to 4.62 Å, and opposed in 1/4 of the V–V pairs at 5.69 Å and in half at 6.55 Å. The spins form (110) layers 5.4 Å apart, two up and two down.", "This is the lowest state found from nine collinear starts. The list's distances and energies, per V, are from rougher runs with fewer k-points, on the structure relaxed from parallel spins. With the two compared states relaxed and with the full k-points, this state lies 4.9 meV per V below parallel spins. The list leaves out further states, from +5.4 up.", "By our own fit to the orders' energies, the couplings compete. So a non-collinear order, which this search leaves out, may be lower.", "In its magnetic order, a distortion shifts atoms by up to 0.01 Å, which is averaged out in the structure that is given."]}}